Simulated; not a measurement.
{"step": "CH3CH2CH3* → CH3CHCH3* + H*", "face": "NiSi(010)", "about": "Part of a network of reactions for the thermal atomic layer deposition of NiSi on itself. The slab was cut from the crystal at rev-vdW-DF2's lattice (a = 5.156, b = 3.364, c = 5.600 Å), and is 6.7 Å thick, with its lowest 40% of atoms held and Ni and Si outermost. In rev-vdW-DF2 its surface energy is 16% above that of the lowest face that was tried, (111), at chemical potentials midway between those of the film's equilibria with its two neighbouring solids. In rev-vdW-DF2's tests of this slab with Cl, CO and an adatom, a finer k-mesh than the energies' moved an energy of adsorption by up to 0.01 eV (0.9%), a wider cell (where the site was the same) by 0.05 eV (3.9%), and more held layers by 0.03 eV (2.3%), where the percentages are of those energies' mean size. Large adsorbates in the wide cell also shift the top atoms sideways, by up to 0.5 Å, which those tests don't cover. ", "method": "Plane-wave PAW DFT in our DFT code. rev-vdW-DF2 made the structures and vibrations, from starts that learned potentials proposed, and r²SCAN+rVV10, optB88-vdW and RPBE are single points on those structures. optB88-vdW is close kin to rev-vdW-DF2, so their agreement shows little, and RPBE has no dispersion, so it binds large fragments too weakly. A star marks what is adsorbed. Each fragment is alone in its cell on a clean face, where a film that grows is crowded and rough. Energies are electronic, with no zero-point energy unless they say so. The slab is Ni40Si40, with its lowest 32 atoms held, in a cell of 1.16 nm² by 25 Å, with a dipole correction. Its k-mesh is 2×2 shifted for structures and 3×3 shifted for energies, which are extrapolated from a Gaussian smearing of 0.2 eV. Each energy had a search for lower electronic states. rev-vdW-DF2's also tested for a magnet, and the other methods have spin only where it found one. Wavenumbers are with the slab held still, so by the reduced mass the stretch of a bond to one of its atoms is too low, by up to about half where that atom is much the lighter. Reactants and products are each at their lowest found, and apart, from runs that aren't among those timed here. Free molecules and solids were relaxed in rev-vdW-DF2 too, in cells and meshes of their own, and each method has one cutoff for them and the slab. Atoms count as bonded within 1.22 times the sum of their covalent radii plus 0.1 Å, and hollows of different stacking aren't told apart.", "search": "The learned potential PET-MAD began 18 scans and 40 guesses with the bonds half made, and refined the lowest, which it also tried at 24 other places. Another learned potential climbed from 32 copies of the lowest tops. DFT tried 3 of the lowest paths, and a lower one may exist. Moves between sites and conformers are taken to be faster than the step. One calculator jumped between all these structures, which is the likely cause of any warning on its trajectory's energy.", "known_errors": ["Against 15 barriers of small molecules on Ru, Rh, Ir and NiAl, derived from measurements (three are those of functionals that match molecular beams, one of them RPBE), the mean absolute error was 0.41 eV (46% of the mean size) in rev-vdW-DF2, 0.50 (55%) in r²SCAN+rVV10, 0.35 (39%) in optB88-vdW and 0.16 (18%) in RPBE. On average rev-vdW-DF2 put the 7 from the gas 0.56 eV (77%) too low, the 5 splittings on the surface 0.29 eV (31%) too low and the 3 recombinations 0.28 eV (22%) too high. In rev-vdW-DF2, 29 differences between them of over 0.2 eV (0.87 on average) were 58% off, and 86% had the right sign. So rev-vdW-DF2 missed our pass mark (0.2 eV and 25%, with differences under 50% off and 85% right in sign). RPBE met it. Trends between faces are barely tested. No measured case had a halogen, a precursor or a large ligand, or was on Mo or a silicide.", "A random 162 steps were searched again on PET-MAD alone, about three times as hard and from another seed. In rev-vdW-DF2 its top was over 0.1 eV lower (about 14% of a typical barrier) in 24, and that much higher in 11. Only 10 of the lower ones were converged saddles that lead to the products, and those were at most 0.5 eV lower.", "As a test of the program alone, VASP made r²SCAN+rVV10 single points on the same structures for 1099 steps of smaller fragments without spin. Its barriers differed from our DFT code's by a mean 0.004 eV (0.6% of their mean size), and by at most 0.03."], "outcome": "The top is a saddle that was converged on DFT's forces, with a negative curvature along its mode. DFT relaxations from its two sides gave the structures before and after it. Those could stop at 0.05 eV/Å, so either may be a shelf and no true minimum.", "top_above_the_reactants_eV": {"rev-vdW-DF2": 1.19, "r²SCAN+rVV10": 1.14, "optB88-vdW": 1.3, "RPBE": 1.54, "range": "0.40 eV, 31% of their mean size (0.16 eV without RPBE)"}, "top_above_the_free_molecule_eV": {"rev-vdW-DF2": 0.88, "r²SCAN+rVV10": 0.78, "optB88-vdW": 0.91, "RPBE": 1.74, "range": "0.96 eV, 89% of their mean size (0.13 eV without RPBE)", "signs": "agree"}, "reaction_energy_eV": {"rev-vdW-DF2": -0.52, "r²SCAN+rVV10": -0.78, "optB88-vdW": -0.48, "RPBE": -0.14, "range": "0.64 eV, 133% of their mean size (0.30 eV without RPBE)", "signs": "agree"}, "rates": {"about": "By transition-state theory, at kT/h over the highest in free energy of the top and the two sides, with no tunnelling, diffusion or count of equivalent paths. Where two fragments meet, a constant is per site, and is to be multiplied by both coverages. The adsorbate's atoms vibrate harmonically on a rigid slab, with imaginary modes and those under 50 cm⁻¹ raised to that, which understates the entropy of what is loosely bound.", "°C": [200, 300, 400], "forward": {"rev-vdW-DF2_zero_point_change_to_the_top_eV": -0.18, "rev-vdW-DF2_prefactor_over_the_top_at_300_°C_per_s": "3.4e+11", "log10_rate_constant_per_s": {"rev-vdW-DF2": [0.7, 2.6, 4.0], "r²SCAN+rVV10": [1.2, 3.1, 4.4], "optB88-vdW": [-0.5, 1.7, 3.2], "RPBE": [-3.0, -0.5, 1.4], "range": [4.2, 3.6, 3.0], "range_without_RPBE": [1.7, 1.4, 1.2]}}, "backward": {"rev-vdW-DF2_zero_point_change_to_the_top_eV": -0.08, "rev-vdW-DF2_prefactor_over_the_top_at_300_°C_per_s": "1.1e+13", "log10_rate_constant_per_s": {"rev-vdW-DF2": [-4.4, -1.3, 0.9], "r²SCAN+rVV10": [-6.6, -3.1, -0.7], "optB88-vdW": [-5.1, -1.9, 0.4], "RPBE": [-4.0, -1.0, 1.1], "range": [2.6, 2.1, 1.8], "range_without_RPBE": [2.2, 1.8, 1.6]}}, "from_the_gas": {"about": "Of an ideal gas that is trapped at every collision, and then either leaves or takes this step, on 15 sites a nm².", "collisions_per_site_and_s_at_10_Pa": [12000.0, 11000.0, 10000.0], "log10_chance_per_collision": {"rev-vdW-DF2": [-11.4, -9.9, -8.8], "r²SCAN+rVV10": [-10.4, -9.1, -8.1], "optB88-vdW": [-11.8, -10.2, -9.1], "RPBE": [-20.6, -17.5, -15.3], "range": [10.2, 8.4, 7.2], "range_without_RPBE": [1.4, 1.1, 1.0]}}}, "in_rev-vdW-DF2": {"apart": {"CH3CH2CH3*": "no bond to the slab", "CH3CHCH3*": "C to 1 Si", "H*": "H to 1 Si"}, "along_the_path": {"before": {"eV_against_the_top_on_the_structures_mesh": -1.2, "parting_C5–H6_Å": 1.12, "bonded": "no bond to the slab"}, "top": {"eV_against_the_top_on_the_structures_mesh": 0.0, "parting_C5–H6_Å": 1.46, "bonded": "C to 1 Si; H to 1 Si"}, "after": {"eV_against_the_top_on_the_structures_mesh": -1.59, "parting_C5–H6_Å": 3.18, "bonded": "C to 1 Si; H to 1 Si"}}, "at_the_top": {"bonds_to_the_slab_Å": {"C5–Si(s)": [2.24], "H6–Si(s)": [1.85]}, "own_bonds_Å": {"C1–C5": 1.53, "C5–C8": 1.52}, "bader_charge_e": -0.3, "bader_charges_e": {"C1": 0.02, "C5": -0.34, "C8": 0.02}, "work_function_eV": {"clean": 5.01, "with_it": 4.48}, "largest_move_of_a_slab_atom_Å": 0.12, "wavenumbers_cm-1": "1344i 60 85 108 180 188 214 232 354 376 830 870 895 925 980 1086 1099 1168 1181 1233 1340 1362 1404 1418 1429 1432 2819 2878 2911 2959 2975 2990 2997", "structure_Å": "C1 0.00 0.00 2.74; H2 -0.50 0.97 2.85; H3 0.08 -0.47 3.74; H4 -0.65 -0.64 2.12; C5 1.39 0.16 2.13; H6 0.92 1.12 1.14; H7 1.84 -0.86 2.12; C8 2.30 1.10 2.91; H9 3.31 1.15 2.48; H10 2.40 0.76 3.95; H11 1.88 2.12 2.92; Si(s) 2.12 -0.02 0.02; Si(s) 0.10 2.42 0.11"}}, "notes": ["In RPBE the reactant lies above the free molecule at this structure, so that method's rates here mean little.", "No barrier was sought between the gas and its adsorbed state."], "run_times": ["a search for a fragment's poses with the learned potential PET-MAD (91 atoms): 648 s on 16 vCPUs (AMD EPYC).", "a search for a step's saddles with the learned potential PET-MAD (91 atoms): 1,707 s on 16 vCPUs (Intel Xeon).", "rev-vdW-DF2 search for a saddle and its ends in our DFT code, with the learned potential PET-MAD choosing the steps (91 atoms): 730 s on 16 vCPUs (AMD EPYC).", "rev-vdW-DF2 relaxation of a slab in our DFT code (80 atoms): 40 s on 16 vCPUs (Intel Xeon).", "rev-vdW-DF2 single point on a slab in our DFT code, with a search for lower electronic states, 3 runs (80 to 91 atoms): 38 to 545 s each on 16 vCPUs (AMD EPYC, Intel Xeon).", "r²SCAN+rVV10 single point on a slab in our DFT code, with a search for lower electronic states, 2 runs (80 to 91 atoms): 157 to 477 s each on 16 vCPUs (AMD EPYC, Intel Xeon).", "optB88-vdW single point on a slab in our DFT code, with a search for lower electronic states, 2 runs (80 to 91 atoms): 35 to 182 s each on 16 vCPUs (AMD EPYC, Intel Xeon).", "RPBE single point on a slab in our DFT code, with a search for lower electronic states, 2 runs (80 to 91 atoms): 28 to 39 s each on 16 vCPUs (AMD EPYC).", "searches for saddles and their ends with a learned potential, and not DFT (91 atoms): 21 s on one shared H100.", "rev-vdW-DF2 force constants of an adsorbate by finite differences in our DFT code, 2 runs (91 atoms): 559 to 632 s each on 16 vCPUs (AMD EPYC)."]}